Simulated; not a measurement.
{"formula": "Fe3Rh5", "space_group": "Cmmm", "property": "orbital make-up of the electronic states", "method": {"name": "r²SCAN, with Löwdin's projections of the states", "program": "our DFT code", "known_error": "In our tests on 61 crystals, our DFT code and VASP agreed within 0.05 eV on a centre and 1 point on a share nine times in ten, but another choice of orbitals often changes a share by 10 to 60% of itself, and typically moves a centre by 0.1 eV, or by 0.3 for an early metal's d and 0.7 for a metal's p."}, "notes": ["Our DFT code projects the states on free atoms' orbitals, made orthogonal by Löwdin's method, and our own script averages over energy, so counts and shares are approximate.", "A shell's centre is the mean energy of the middle 80% of its filled states, over all its element's atoms, and its marks are the means around their 10% and 90% points. Its count includes its share of the bonds, so a formally empty shell has one too.", "Energies are from the Fermi level, and states are counted down to −12 eV. A shell may have gaps between its marks, so its centre is a mean and needn't be a level. Weight in a distant band can pull a mark far out, and the centre too.", "Densities of states are of both spins, and are converged to about 5%, except beside narrow peaks and in dips. Those at the Fermi level are averaged over about 0.1 eV, so beside a steep edge they take in its tail.", "The rest of the states lies in shells that aren't named, such as most elements' outer s, or in no orbital, as between the atoms. Most metals' empty p shells aren't projected on, so their neighbours' counts and shares take in part of that weight.", "The remaining notes are on the crystal's structure and ground state.", "r²SCAN puts the magnetic metals Cr, Fe and Co too low in energy beside many of their compounds, so one that has been made can seem unstable, most of all where that element is among its competing phases.", "r²SCAN can give a metal moments that are too large, or that the real one lacks, and can choose the wrong order."], "caution": "The crystal's structure or ground state is in some doubt; see the notes after the results.", "structure": {"cell": {"a": 6.863, "b": 7.96, "c": 3.96}, "sites": [["Fe", "2a", 0, 0, 0], ["Fe", "4j", 0, 0.2768, 0.5], ["Rh", "2b", 0.5, 0, 0], ["Rh", "4e", 0.25, 0.25, 0], ["Rh", "4h", 0.2197, 0, 0.5]], "relaxed_in": "r²SCAN", "starting_structure": "a calculated one from the Alexandria database"}, "values": {"filled_shells": {"Fe 3d": {"electrons_per_atom": 6.4, "centre_eV": -3.63, "lower_mark_eV": -5.4, "upper_mark_eV": -1.1}, "Rh 4d": {"electrons_per_atom": 8.3, "centre_eV": -2.73, "lower_mark_eV": -5.1, "upper_mark_eV": -0.7}}, "states_at_the_fermi_level_per_eV_per_atom": 0.65, "mean_states_per_eV_per_atom_in_ranges_from_the_fermi_level": {"−1.5 to 0 eV": 1.24, "−0.3 to 0 eV": 0.76, "0 to 0.3 eV": 0.67, "0 to 1.5 eV": 0.9}, "shares_at_the_fermi_level_percent": {"Rh 4d": 68, "Fe 3d": 18, "the rest": 14}, "states_at_the_fermi_level_per_eV_per_atom_of_its_element": {"Fe 3d": 0.31, "Rh 4d": 0.71}}, "ground_state": {"method": "r²SCAN", "program": "our DFT code", "energy_above_hull_meV_per_atom": 62, "magnetic_order": "ferromagnetic", "kind_of_order_is_decided_in_this_method": false}, "notes_on_the_results": {"notes": ["Within 1.5 eV of the Fermi level the density of states, per eV and atom and averaged over about 0.1 eV, is highest (1.79) at −0.70 eV. Within 1.5 eV of the Fermi level it is lowest (0.65) at +0.05 eV.", "The remaining notes are on the crystal's structure and ground state.", "The search of magnetic orders also led to another form, with space group Amm2 and 13.56 Å³ per atom, which is 6 meV per atom lower, and which the energy above the hull doesn't count.", "The magnetic order is undecided, since the lowest states are too close to rank with confidence.", "The ground state leaves out spin–orbit coupling, which is strong on Rh, and can change or remove the moments, and with them the order and any gap."]}, "run_times": {"this_property": ["Our DFT code, r²SCAN single point with density of states (8 atoms, 441 k-points, 2,873-point k-mesh for the density of states, spin-polarised): 44 s on 16 vCPUs (AMD EPYC)."]}}